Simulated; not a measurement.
{"formula": "SrS3O10", "space_group": "P2_1/c", "property": "relaxed structure and formation energy", "method": {"name": "r²SCAN", "program": "dft", "known_error": "On oxides and halides in our tests, it missed measured formation enthalpies by 0.07 eV per atom and volumes by 1% on average. Its competing phases and elements may have used any of our builds. Put on one zero, their energies agreed within 0.13 meV per atom in nine of ten, but about one magnetic run in fifty ended in another state."}, "notes": ["A learned potential took the relaxation's first steps, and DFT finished it. No distortion of lower symmetry was looked for, except any that an order of spins or orbitals brings, so the crystal may be unstable against one.", "The hull is built from a list of measured and predicted phases of these elements, in the same method. Most of those were relaxed by a learned potential and then loosely by DFT, which in a few left the potential's cell as it was.", "A label such as S1 counts that element's sites, in the structure's order.", "The formation energy is relative to fcc Sr (ferromagnetic in r²SCAN, unlike the real metal; the moments lower that metal by about 8 meV per Sr atom), orthorhombic S₈ and O₂ molecules.", "Our list of phases has no other structure of this formula, so none was compared.", "The gap in r²SCAN is typically 20 to 30% too narrow, by our tests."], "values": {"formation_energy_eV_per_atom": -1.731, "energy_above_hull_meV_per_atom": 0, "cohesive_energy_eV_per_atom": 4.52, "band_gap_eV": 5.94, "gap_is_direct": true, "least_direct_gap_eV": 5.94, "density_g_per_cm3": 2.68, "volume_Å3_per_atom": 15.22, "magnetic_order": "none", "dimensions_of_bonding": 3, "is_polar": false, "nearest_neighbours_Å": {"S–O": 1.43, "Sr–O": 2.52}, "neighbours": {"Sr": "8 O at 2.52 to 2.75 Å", "S1 and S2": "4 O (3 at 1.43 to 1.44 and 1 at 1.73 to 1.74 Å)", "S3": "4 O (2 at 1.43 and 2 at 1.56 Å)", "O1, O2, O3, O4, O6, O7, O9 and O10": "1 S at 1.43 to 1.44 Å and 1 Sr at 2.52 to 2.75 Å", "O5 and O8": "2 S at 1.56 to 1.74 Å (121 to 126° apart)"}, "lowest_mixture_of_other_formulas": [{"formula": "SrS4O13", "space_group": "C2/c", "share_of_atoms": 0.857, "formation_energy_eV_per_atom": -1.596, "structure_is_by_analogy": true}, {"formula": "SrSO4", "space_group": "Pnma", "share_of_atoms": 0.143, "formation_energy_eV_per_atom": -2.422, "structure_is_from": "the Materials Project"}], "energy_above_that_mixture_meV_per_atom": -17}, "structure": {"cell": {"a": 8.759, "b": 9.324, "c": 13.391, "beta": 128.82}, "sites": [["Sr", "4e", 0.2273, 0.2236, 0.0245], ["S", "4e", 0.0505, 0.0783, 0.2128], ["S", "4e", 0.2967, 0.62, 0.1339], ["S", "4e", 0.3438, 0.6638, 0.4954], ["O", "4e", 0.0094, 0.5709, 0.6776], ["O", "4e", 0.104, 0.6619, 0.0854], ["O", "4e", 0.1057, 0.1607, 0.149], ["O", "4e", 0.1555, 0.109, 0.3459], ["O", "4e", 0.1776, 0.646, 0.3478], ["O", "4e", 0.3179, 0.5637, 0.5647], ["O", "4e", 0.3251, 0.0302, 0.6272], ["O", "4e", 0.3101, 0.679, 0.0168], ["O", "4e", 0.4555, 0.6924, 0.2481], ["O", "4e", 0.4772, 0.1623, 0.9865]], "relaxed_in": "r²SCAN", "before_relaxation": {"source": "a guess, made by putting other elements into another crystal's structure, and relaxing or resizing it with learned potentials", "space_group": "P2_1/c", "cell": {"a": 8.692, "b": 9.286, "c": 13.338, "beta": 129.15}, "sites": [["Sr", "4e", 0.2289, 0.2227, 0.0234], ["S", "4e", 0.0542, 0.0787, 0.2131], ["S", "4e", 0.2959, 0.6155, 0.137], ["S", "4e", 0.3467, 0.6673, 0.4999], ["O", "4e", 0.0056, 0.5702, 0.6756], ["O", "4e", 0.0962, 0.6566, 0.0773], ["O", "4e", 0.1199, 0.1577, 0.1534], ["O", "4e", 0.1584, 0.1072, 0.3473], ["O", "4e", 0.1724, 0.6556, 0.3503], ["O", "4e", 0.3158, 0.5683, 0.5678], ["O", "4e", 0.3299, 0.0351, 0.6343], ["O", "4e", 0.3305, 0.6731, 0.0289], ["O", "4e", 0.4465, 0.6896, 0.2546], ["O", "4e", 0.4753, 0.1592, 0.9846]]}}, "notes_on_the_results": {"notes": ["Through its 8 O, Sr shares corners with 8 S. Through their 4 O, S1 and S2 each share corners with 3 Sr and 1 S (S–O–S 121 to 126°). Through its 4 O, S3 shares corners with 2 Sr and 2 S (S–O–S 121 to 126°).", "The relaxed crystal is itself among the listed phases, one built by analogy with a form of CaS₃O₁₀.", "No moments survive from a start with parallel spins.", "The band gap is direct, at Γ. The valence bands are as high at the zone-boundary point k = (0.5, 0, 0), to within 0.01 eV. Here k is in the reciprocal axes of the conventional cell."]}, "run_times": {"relaxation_and_ground_state": ["The learned potential PET-MAD, first guess at the structure, which DFT may not use (56 atoms): 16 s on 4 vCPUs (Intel Xeon).", "r²SCAN single point, 2 runs (56 atoms): 17 s (12 k-points, spin-polarised) and 22 s (54 k-points) on 16 vCPUs (AMD EPYC).", "r²SCAN relaxation (56 atoms, 12 k-points, 9 steps): 29 s on 16 vCPUs (AMD EPYC).", "r²SCAN single point with band energies, 2 runs (56 atoms, 12 k-points): 20 s (bands at 21 k-points) and 48 s (bands at 59 k-points) on 16 vCPUs (AMD EPYC).", "Together these used 37 vCPU-minutes."]}}